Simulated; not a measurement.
{"formula": "La2NiAg", "space_group": "P2_1/m", "property": "optical response and colour of a metal", "method": {"name": "r²SCAN", "program": "dft", "known_error": "In our tests on 21 metals, its reflectance near 633 nm missed the measured one by 4 percentage points in the median, but by 19 to 28 in copper, TiN and AuAl₂, and in an earlier test by 38 in VN."}, "notes": ["The spectrum is that of independent particles, without local fields or spin–orbit coupling. The free electrons' damping isn't calculated, but taken as 0.1 eV. The transitions between bands are smeared by 0.1 eV, and their lifetimes, which would smooth peaks and dips, are left out.", "A reflectance is a flat surface's at normal incidence, and the colour is that of its mirror reflection in daylight. They and ε are means over polarisations. The film is free-standing and has that mean ε, and the sunlight is AM1.5G. The sphere is far smaller than the wavelength, and a value for a range is a mean over photon energy.", "r²SCAN puts the filled d bands of Ag too high, so any transitions from them begin too low, in a true metal by some tenths of an eV. r²SCAN misplaces the f levels of La, so the transitions from or to them are unreliable.", "The lowest plasmon is taken as the first energy at which ε₁ rises through zero with an ε₂ under 2, or under 5 if that zero is sharp. The strongest peak of energy loss can lie far higher. Over 8 eV ε₁ often grazes zero, so the plasmon can be many eV wide, and another zero could have counted. Its energy hasn't been tested against measurement."], "structure": {"cell": {"a": 5.93, "b": 4.54, "c": 8.112, "beta": 108.37}, "sites": [["La", "2e", 0.2305, 0.25, 0.1575], ["La", "2e", 0.2389, 0.25, 0.7203], ["Ni", "2e", 0.6596, 0.25, 0.0353], ["Ag", "2e", 0.657, 0.25, 0.5389]], "relaxed_in": "r²SCAN", "starting_structure": "a guess, made by putting other elements into another crystal's structure, and relaxing or resizing it with learned potentials"}, "values": {"unscreened_plasma_energy_of_free_electrons_eV": 3.38, "least_unscreened_plasma_energy_over_polarisations_eV": 2.71, "polarisation_of_plasmon_and_onset": "in the direction in which the crystal conducts best", "lowest_plasmon_eV": 11.11, "interband_onset_eV": null, "reflectance_percent": {"450 nm": 52, "550 nm": 57, "633 nm": 58, "650 nm": 58}, "permittivity_at_633_nm": {"ε1": -5.0, "ε2": 18}, "interband_ε2": {"0.5 eV": 69, "0.75 eV": 50, "1 eV": 34, "1.25 eV": 24, "1.5 eV": 21, "2 eV": 17, "3 eV": 9.9, "5 eV": 5.0}, "plasmonic_quality_−ε1/ε2_at_633_nm": 0.28, "colour_CIELAB": {"L*": 80, "a*": 0, "b*": 4, "C*": 4}, "sunlight_absorbed_by_an_opaque_piece_percent": 39, "daylight_through_a_10_nm_film_percent": 28, "width_of_hyperbolic_range_eV": 0.0, "absorption_of_a_small_sphere_in_water_um2_per_um3": {"400 to 700 nm": 21, "700 to 1350 nm": 6.0}, "mean_interband_ε2_from_800_to_2500_nm": 37}, "ground_state": {"method": "r²SCAN", "program": "dft", "energy_above_hull_meV_per_atom": 4, "magnetic_order": "none"}, "notes_on_the_results": {"notes": ["The free electrons' plasma energy is 3.38 eV (4.1 along b, 3.2 at 31° from a and 2.7 at 12° from c). The plasmon is given for light polarised in the direction in which the crystal conducts best. That polarisation's ε₁ first rises through zero at 3.76 eV, but with an ε₂ of 7.1 that is too damped to count as a plasmon. The lowest zero that is sharp, or has little loss, is the plasmon at 11.11 eV.", "For light polarised in the direction in which the crystal conducts best, the ε₂ of the transitions between bands is already over 1 at 0.3 eV, the lowest energy that is looked at, so no onset is given. A clear window, in which it stays under 1 just above the plasmon, is looked for only where the plasmon lies under 5 eV.", "At 633 nm, depending on the polarisation, the reflectance runs from 55 to 60%, a contrast of 5 points.", "The absorption of a small sphere of it in water has no strong, clear peak between 0.5 and 5 eV, but rises to 99 μm² per μm³ by 5 eV. The sphere's plasmon needs ε₁ near −3.5 and a small ε₂.", "From 0.51 eV to 0.58 eV, ε₁ is negative for one polarisation and positive for another. But to count as hyperbolic it has to be larger in size than ε₂ in both, and no such range is 0.05 eV wide. Within that stretch it comes nearest at 0.55 eV, where ε is −62 + 63i along b and 0.67 + 77i at 5° from c."]}, "run_times": {"this_property": ["r²SCAN single point with independent-particle optics (8 atoms, 280 k-points, 116 empty bands, k·p interpolation between the k-points): 70 min on 4 vCPUs (AMD EPYC)."]}}